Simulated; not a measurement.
{"formula": "Ba3NiRu2O9", "space_group": "P-3m1", "property": "refractive index and optical absorption", "method": {"name": "r²SCAN+U by independent particles, moved to HSE06's gap, without excitons, local fields, phonons or spin–orbit coupling", "program": "dft", "known_error": "We have no test on magnets, and in our tests on 54 other crystals with direct gaps over 1.2 eV, it missed the refractive index measured below the gap by 3% on average."}, "notes": ["The onsets share the error of HSE06's gap. In our tests on 44 magnetic insulators of 3d metals, HSE06 missed the measured gap, mostly an edge of absorption, by 0.7 eV on average, and was usually too wide.", "The remaining notes are on the crystal's structure and ground state.", "r²SCAN+U can choose the wrong magnetic order, or give one to a crystal that really has none."], "caution": "Some of these results are doubtful; see the notes after them.", "values": {"refractive_index_at_long_wavelengths": 2.54, "electronic_permittivity": 6.47, "refractive_index_at_589_nm": 2.81, "refractive_index_at_589_nm_by_polarisation": {"across c": 2.8, "along c": 2.81}, "birefringence_at_long_wavelengths": 0.004, "birefringence_at_589_nm": 0.005, "abbe_number": null, "onset_of_direct_absorption_at_1_per_μm_eV": 2.65, "onset_above_band_gap_eV": 0.18, "onset_of_direct_absorption_at_10_per_μm_eV": 2.76, "direct_absorption_at_589_nm_per_μm": 0, "efficiency_of_an_ideal_solar_cell_0.5_μm_thick_by_direct_absorption_percent": 9.2}, "structure": {"cell": {"a": 5.678, "c": 6.966}, "sites": [["Ba", "1a", 0, 0, 0], ["Ba", "2d", "1/3", "2/3", 0.3369], ["Ni", "1b", 0, 0, 0.5], ["Ru", "2d", "1/3", "2/3", 0.83], ["O", "3e", 0.5, 0, 0], ["O", "6i", 0.1726, 0.8274, 0.6749]], "relaxed_in": "r²SCAN+U (U = 2.4 eV on Ni)", "starting_structure": "a calculated one from the Alexandria database"}, "ground_state": {"method": "r²SCAN+U", "program": "dft", "energy_above_hull_meV_per_atom": 11, "magnetic_order": "antiferromagnetic"}, "notes_on_the_results": {"notes": ["Every transition is moved up by 1.28 eV, which makes the least direct gap 2.47 eV, as in HSE06. That is also its band gap.", "The transition across r²SCAN+U's least direct gap is forbidden or nearly so: its Kane energy 2|p|²/m is under 0.01 eV. The first transition at that point whose mean Kane energy is 1 eV or more lies 2.39 eV higher.", "The polarisations' onsets lie close together: their spread, from where one reaches 1 per μm to where all do, is 0.04 eV.", "Up to 9 eV, the mean ε₂, smoothed by 0.1 eV, has peaks of 7.3 at 3.1 eV, 8.7 at 4.4 eV and 4.6 at 7.1 eV.", "The mean index rises by 0.3690 from 656 to 486 nm, for an Abbe number of 4.9, which doesn't count, since the crystal absorbs at or near those wavelengths.", "Sunlight (AM1.5G) offers 6.6 mA/cm² above the band gap of 2.47 eV, of which a film 500 nm thick on a mirror, with no reflection at its front, absorbs 4.6. With only the radiative loss of a perfect absorber with that gap, a film's efficiency would be 9.2%. That is as uncertain as the absorption near the edge.", "The shift exceeds the gap that it corrects, so the strength of the absorption near the edge is uncertain. Where that absorption is strong, the index is uncertain too, even at long wavelengths. In a magnet one shift for all transitions is crude, and those within an ion's own shell, which colour many such crystals, are missing.", "HSE06 can hold up moments and open a false gap in a compound of a 4d or 5d metal that is really a metal, as many ruthenates and molybdates are.", "The remaining notes are on the crystal's structure and ground state.", "The crystal lies 11 meV per atom above another structure of this formula, one from the Materials Project in space group P6_3/mmc.", "The crystal has moments on Ru, which has no U, and in our tests on such compounds the gap in r²SCAN+U was typically a third of HSE06's.", "The ground state leaves out spin–orbit coupling, which is strong on Ru, and can change or remove the moments, and with them the order and any gap."]}, "run_times": {"this_property": ["HSE06 single point with band energies (30 atoms, 36 k-points, bands at 3 k-points, spin-polarised): 2.1 min on 16 vCPUs (AMD EPYC).", "r²SCAN+U single point with independent-particle optics (30 atoms, 144 k-points, 280 bands, k·p interpolation between the k-points, spin-polarised): 1.8 min on 16 vCPUs (AMD EPYC).", "r²SCAN+U single point with independent-particle optics (30 atoms, 144 k-points, 1 k-point for the optics, 98 empty bands, spin-polarised): 67 s on 16 vCPUs (AMD EPYC).", "Together these used 79 vCPU-minutes."]}}